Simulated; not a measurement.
{"formula": "V2PdPt", "space_group": "P4/mmm", "property": "plasma frequency and Fermi velocity", "method": {"name": "r²SCAN", "program": "The DFT code and BoltzTraP2 26.3.1", "known_error": "In our tests on 28 metals, its plasma frequencies missed the measured ones by 13% in the median and were mostly too high, most of all in the magnets Fe and FeSn, at 1.7 and 2.6 times the measured."}, "notes": ["BoltzTraP2 interpolated the bands from 559 irreducible k-points. The sums over the Fermi surface are at 300 K, without spin–orbit coupling. The plasma frequency is Drude's, unscreened. All electrons are taken to have one mean free path λ, which isn't calculated. Correlations that make electrons heavier are left out.", "These are the figures of the magnetic order that is given, and can change much with that order.", "The remaining notes are on the crystal's structure and ground state.", "r²SCAN can give a metal moments that are too large, or that the real one lacks, and can choose the wrong order."], "values": {"plasma_frequency_eV": 4.57, "rms_fermi_velocity_1e5_m_per_s": 3.5, "resistivity_times_mean_free_path_1e-16_ohm_m2": 9.22, "lowest_plasma_frequency_eV": 4.13, "highest_plasma_frequency_eV": 5.34, "resistivity_times_mean_free_path_along_best_axis_1e-16_ohm_m2": 7.49, "resistivity_times_mean_free_path_along_worst_axis_1e-16_ohm_m2": 10.4}, "structure": {"cell": {"a": 3.834, "c": 3.865}, "sites": [["V", "2e", 0, 0.5, 0.5], ["Pd", "1a", 0, 0, 0], ["Pt", "1c", 0.5, 0.5, 0]], "relaxed_in": "r²SCAN", "starting_structure": "a calculated one from the Alexandria database"}, "ground_state": {"method": "r²SCAN", "program": "dft", "energy_above_hull_meV_per_atom": 59, "magnetic_order": "antiferromagnetic"}, "notes_on_the_results": {"notes": ["The plasma frequency is 4.13 eV in the ab plane and 5.34 along c, with a root mean square of 4.57. On their own k-mesh, these sums have 0.93 states per eV and atom at the Fermi level.", "The resistivity times λ is 10.4 × 10⁻¹⁶ Ω m² in the ab plane and 7.49 along c, with a harmonic mean of 9.22."]}, "run_times": {"this_property": ["r²SCAN single point with band energies, 3 runs (4 atoms, 4,050 k-points, spin-polarised): from 11 s (bands at 559 k-points) to 17 s (bands at 225 k-points) on 16 vCPUs (AMD EPYC), summing to 40 s.", "BoltzTraP2, band interpolation and Boltzmann transport, 2 runs (4 atoms, 12 bands): 11 s (225 irreducible k-points) and 11 s (559 irreducible k-points) on 4 vCPUs (AMD EPYC).", "Together these used 12 vCPU-minutes."]}}